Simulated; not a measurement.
{"material": "Cu(001) on ZnF₂(110) (rutile structure)", "family": "metal films on oxides and halides", "design": {"metal": "Cu(001)", "substrate": "ZnF2(110)"}, "interface": "Cu(001) on ZnF₂(110) (rutile structure)", "metal_structure": "fcc", "model": "A clean film on a clean face, at 0 K. It is strained to a common cell with at least six of its atoms to a layer, and never to a smaller one or a multiple of that, even where the two lattices match, so it usually meets the face at many different sites. The work of adhesion is the work to part them, or twice the metal's surface energy if that is less. The contact angle follows from it by the Young–Dupré equation.", "method": "r²SCAN+rVV10 with PAW at 450 eV, in the DFT code. The learned potential PET-MAD searched for the face's reconstruction and the film's placing, and DFT relaxed the lowest that it found, with the ceramic's lower half held and the film's outer layers rigid. There is no dipole correction. Each material's crystal and surface energy, and an insulator's band edges, were calculated once beforehand, and aren't among this design's timed runs.", "check_against_measurements": {"summary": "The work of adhesion was compared with published wetting, mostly read at second hand (Harding 1970, Ogino 1973, Li 1992, Gladkikh 2015, and others). Nearly all is of liquid drops, whose works were divided by 0.78, the median ratio of the liquids' measured tensions to the calculated surface energies. On 46 pairs, changes were 0.73 J/m² off, against 0.84 for predicting none, but changes of substrate alone were no better than predicting none, and Fe, Co and Ni on silica came out about 1 J/m² too low. So the least change is supported only for a change of metal. A single contact angle, fitted to all pairs, does better, at 0.60. Pairs that reacted in the laboratory were left out, though some are allowed here, such as Ti on MgO. The angle was not scored, and the height and the barrier are unchecked. Three pairs that were found later, on Y₂O₃ and BaTiO₃, were missed by 0.4 to 0.6 J/m², and leave those figures nearly as they are. Only 16 of the listed crystals were compared, so the rest are unchecked, as are films of Sb, Bi and compounds.", "properties": {"work of adhesion": {"bar": "missed, with an error in a change of 0.73 J/m² where at most 0.45 was allowed, and 73% of signs right where 80% were needed", "least_change_taken_as_resolved": "0.8 J/m²"}}, "failed": {"a work of adhesion's change between two substrates": "an error in a change of 0.68 J/m², against a bar of 0.45 and 0.60 for predicting no change"}}, "work_of_adhesion_J_per_m2": 0.78, "work_to_part_J_per_m2": 0.78, "work_to_part_before_sides_relax_J_per_m2": 1.24, "work_to_part_by_PET_MAD_J_per_m2": 0.58, "given_back_as_sides_relax_J_per_m2": {"film": 0.05, "ceramic": 0.41}, "contact_angle_degrees": 128, "metal_surface_energy_J_per_m2": 2.02, "ceramic_surface_energy_mean_of_both_faces_J_per_m2": 0.74, "first_layer_above_highest_ceramic_atom_angstrom": 1.69, "first_layer_to_nearest_ceramic_atom": {"Cu–F": {"least_angstrom": 2.06, "mean_angstrom": 2.59, "film_atoms": 13, "film_atoms_near_the_least": 6, "near_means_within_angstrom": 0.35}, "Cu–Zn": {"least_angstrom": 2.66, "mean_angstrom": 3.16, "film_atoms": 13, "film_atoms_near_the_least": 3, "near_means_within_angstrom": 0.35}}, "in_the_top_angstrom_of_a_cell_of_the_bare_face": "1 F", "area_angstrom2": 82.6, "film_principal_strains": [0.0317, -0.0285], "angle_as_laid_between_film_shortest_in_plane_bond_and_face_shortest_repeat_degrees": 12.0, "k_mesh": [3, 3, 1], "electron_barrier_with_HSE06_edges_eV": 1.4, "ceramic_HSE06_gap_on_its_mesh_eV": 6.19, "barrier_range_over_the_middle_atoms_eV": 1.07, "barrier_definition": "The bulk's HSE06 conduction edge, lined up on the electrostatic potential at the slab's middle atoms, less the slab's r²SCAN+rVV10 Fermi level. The range is the span of those atoms' line-ups. That span is between single sites of a thin, relaxed slab, and isn't the mean's error. In 173 test designs the innermost atoms alone moved the mean by at most about 0.25 eV.", "bulk_HSE06_and_r2SCAN_edges_seconds_on_16_CPUs": 20, "crystals": ["ZnF₂ is indexed in P42/mnm, with a = 4.683 Å, c = 3.118 Å, as DFT relaxed it. It started from the Crystallography Open Database's entry 2103615, which PET-MAD relaxed first."], "structure_relaxed_by_PET_MAD": {"cell_angstrom": [[-6.623, 6.237, 0.0], [-6.623, -6.237, 0.0], [0.0, 0.0, 27.462]], "elements": ["F", "F", "F", "F", "F", "F", "F", "F", "F", "F", "F", "F", "Zn", "Zn", "Zn", "Zn", "Zn", "Zn", "Zn", "Zn", "F", "F", "F", "F", "F", "F", "F", "F", "F", "F", "F", "F", "F", "F", "F", "F", "Zn", "Zn", "Zn", "Zn", "Zn", "Zn", "Zn", "Zn", "F", "F", "F", "F", "F", "F", "F", "F", "F", "F", "F", "F", "F", "F", "F", "F", "Zn", "Zn", "Zn", "Zn", "Zn", "Zn", "Zn", "Zn", "F", "F", "F", "F", "Cu", "Cu", "Cu", "Cu", "Cu", "Cu", "Cu", "Cu", "Cu", "Cu", "Cu", "Cu", "Cu", "Cu", "Cu", "Cu", "Cu", "Cu", "Cu", "Cu", "Cu", "Cu", "Cu", "Cu", "Cu", "Cu", "Cu", "Cu", "Cu", "Cu", "Cu", "Cu", "Cu", "Cu", "Cu", "Cu", "Cu", "Cu", "Cu", "Cu", "Cu", "Cu", "Cu", "Cu", "Cu", "Cu", "Cu", "Cu", "Cu", "Cu", "Cu", "Cu"], "positions_angstrom": [[-3.312, 3.115, 5.5], [-3.312, -0.003, 5.5], [-9.934, -0.003, 5.5], [-9.934, 3.115, 5.5], [-5.395, 4.676, 6.632], [-5.395, 1.558, 6.632], [-5.395, -4.679, 6.632], [-5.395, -1.56, 6.632], [-7.851, -1.56, 6.632], [-7.851, -4.679, 6.632], [-7.851, 1.558, 6.632], [-7.851, 4.676, 6.632], [-6.623, -3.12, 6.827], [-6.623, 6.236, 6.827], [-6.623, -0.001, 6.827], [-6.623, 3.117, 6.827], [-9.934, -1.562, 6.641], [-3.312, 1.556, 6.641], [-9.934, 1.556, 6.641], [-3.312, -1.562, 6.641], [-3.311, 3.117, 8.071], [-3.311, -0.001, 8.071], [-9.934, -0.001, 8.071], [-9.934, 3.117, 8.071], [-6.623, -3.119, 8.789], [-0.0, -0.0, 8.789], [-6.623, -0.0, 8.789], [-6.623, 3.118, 8.789], [-8.628, -1.559, 10.085], [-2.005, 1.559, 10.085], [-8.628, 1.559, 10.085], [-2.005, -1.559, 10.085], [-11.24, -1.559, 10.085], [-4.617, 1.559, 10.085], [-11.24, 1.559, 10.085], [-4.617, -1.559, 10.085], [-3.311, 3.118, 10.085], [-3.311, 0.0, 10.085], [-9.934, 0.0, 10.085], [-3.311, -3.118, 10.085], [-6.623, -1.559, 10.085], [-6.623, -4.678, 10.085], [-6.623, 1.559, 10.085], [-6.623, 4.678, 10.085], [-6.628, -3.118, 11.458], [-6.618, 6.224, 11.458], [-6.633, 0.01, 11.458], [-6.623, 3.116, 11.474], [-3.338, 3.124, 12.126], [-3.316, -0.001, 12.133], [-9.926, -0.004, 12.133], [-3.282, -3.124, 12.123], [-5.341, 4.664, 13.615], [-5.346, 1.554, 13.603], [-5.349, -4.681, 13.542], [-5.356, -1.546, 13.533], [-7.896, -1.555, 13.566], [-7.89, -4.698, 13.534], [-7.899, 1.567, 13.622], [-7.894, 4.674, 13.597], [-6.623, -3.121, 13.44], [0.012, -0.009, 13.431], [-6.63, 0.004, 13.427], [-6.618, 3.116, 13.447], [-9.926, -1.562, 13.408], [-3.302, 1.55, 13.393], [-9.939, 1.563, 13.4], [-3.316, -1.554, 13.392], [-3.232, 3.078, 14.683], [-3.312, -0.012, 14.742], [-9.951, 0.01, 14.71], [-3.386, -3.084, 14.684], [-14.76, -2.274, 16.628], [-17.424, -2.739, 16.586], [-10.275, 1.091, 16.646], [-12.83, 0.647, 16.598], [-15.298, 0.14, 16.567], [-17.943, -0.303, 16.576], [-20.402, -0.819, 16.606], [-13.301, 3.033, 16.592], [-15.811, 2.573, 16.601], [-18.475, 2.105, 16.629], [-14.285, -4.669, 16.623], [-16.347, 4.963, 16.673], [-12.324, -1.738, 16.613], [-13.307, -3.202, 18.394], [-15.862, -3.686, 18.352], [-8.707, 0.159, 18.379], [-11.286, -0.329, 18.38], [-13.836, -0.792, 18.368], [-16.365, -1.286, 18.337], [-18.878, -1.769, 18.354], [-11.778, 2.071, 18.368], [-14.351, 1.596, 18.354], [-16.866, 1.116, 18.339], [-19.402, 0.623, 18.375], [-14.823, 3.993, 18.376], [-17.38, 3.511, 18.361], [-14.834, -2.244, 20.181], [-17.381, -2.724, 20.181], [-10.249, 1.114, 20.181], [-12.796, 0.634, 20.181], [-15.344, 0.154, 20.181], [-17.891, -0.325, 20.181], [-20.438, -0.805, 20.181], [-13.306, 3.033, 20.181], [-15.853, 2.553, 20.181], [-18.4, 2.074, 20.181], [-14.325, -4.643, 20.181], [-16.362, 4.952, 20.181], [-12.287, -1.764, 20.181], [-13.306, -3.204, 21.962], [-15.853, -3.684, 21.962], [-8.721, 0.154, 21.962], [-11.268, -0.325, 21.962], [-13.815, -0.805, 21.962], [-16.362, -1.285, 21.962], [-18.91, -1.764, 21.962], [-11.777, 2.074, 21.962], [-14.325, 1.594, 21.962], [-16.872, 1.114, 21.962], [-19.419, 0.634, 21.962], [-14.834, 3.992, 21.962], [-17.381, 3.513, 21.962]]}, "structure_relaxed_by_DFT": {"cell_angstrom": [[-6.623, 6.237, 0.0], [-6.623, -6.237, 0.0], [0.0, 0.0, 27.462]], "elements": ["F", "F", "F", "F", "F", "F", "F", "F", "F", "F", "F", "F", "Zn", "Zn", "Zn", "Zn", "Zn", "Zn", "Zn", "Zn", "F", "F", "F", "F", "F", "F", "F", "F", "F", "F", "F", "F", "F", "F", "F", "F", "Zn", "Zn", "Zn", "Zn", "Zn", "Zn", "Zn", "Zn", "F", "F", "F", "F", "F", "F", "F", "F", "F", "F", "F", "F", "F", "F", "F", "F", "Zn", "Zn", "Zn", "Zn", "Zn", "Zn", "Zn", "Zn", "F", "F", "F", "F", "Cu", "Cu", "Cu", "Cu", "Cu", "Cu", "Cu", "Cu", "Cu", "Cu", "Cu", "Cu", "Cu", "Cu", "Cu", "Cu", "Cu", "Cu", "Cu", "Cu", "Cu", "Cu", "Cu", "Cu", "Cu", "Cu", "Cu", "Cu", "Cu", "Cu", "Cu", "Cu", "Cu", "Cu", "Cu", "Cu", "Cu", "Cu", "Cu", "Cu", "Cu", "Cu", "Cu", "Cu", "Cu", "Cu", "Cu", "Cu", "Cu", "Cu", "Cu", "Cu"], "positions_angstrom": [[-3.312, 3.115, 5.5], [-3.312, -0.003, 5.5], [-9.934, -0.003, 5.5], [-9.934, 3.115, 5.5], [-5.395, 4.676, 6.632], [-5.395, 1.558, 6.632], [-5.395, -4.679, 6.632], [-5.395, -1.56, 6.632], [-7.851, -1.56, 6.632], [-7.851, -4.679, 6.632], [-7.851, 1.558, 6.632], [-7.851, 4.676, 6.632], [-6.623, -3.12, 6.827], [-6.623, 6.236, 6.827], [-6.623, -0.001, 6.827], [-6.623, 3.117, 6.827], [-9.934, -1.562, 6.641], [-3.312, 1.556, 6.641], [-9.934, 1.556, 6.641], [-3.312, -1.562, 6.641], [-3.311, 3.117, 8.071], [-3.311, -0.001, 8.071], [-9.934, -0.001, 8.071], [-9.934, 3.117, 8.071], [-6.623, -3.119, 8.789], [-0.0, -0.0, 8.789], [-6.623, -0.0, 8.789], [-6.623, 3.118, 8.789], [-8.628, -1.559, 10.085], [-2.005, 1.559, 10.085], [-8.628, 1.559, 10.085], [-2.005, -1.559, 10.085], [-11.24, -1.559, 10.085], [-4.617, 1.559, 10.085], [-11.24, 1.559, 10.085], [-4.617, -1.559, 10.085], [-3.311, 3.118, 10.085], [-3.311, 0.0, 10.085], [-9.934, 0.0, 10.085], [-3.311, -3.118, 10.085], [-6.623, -1.559, 10.085], [-6.623, -4.678, 10.085], [-6.623, 1.559, 10.085], [-6.623, 4.678, 10.085], [-6.626, -3.117, 11.431], [-6.617, 6.228, 11.438], [-6.624, 0.01, 11.438], [-6.624, 3.117, 11.432], [-3.342, 3.115, 12.044], [-3.317, -0.001, 12.055], [-9.931, 0.0, 12.054], [-3.282, -3.125, 12.046], [-5.326, 4.672, 13.422], [-5.33, 1.555, 13.424], [-5.309, -4.669, 13.373], [-5.314, -1.56, 13.368], [-7.933, -1.559, 13.38], [-7.934, -4.686, 13.362], [-7.917, 1.56, 13.431], [-7.917, 4.685, 13.411], [-6.628, -3.121, 13.598], [0.009, 0.018, 13.58], [-6.624, -0.018, 13.572], [-6.626, 3.12, 13.529], [-9.937, -1.564, 13.293], [-3.314, 1.551, 13.298], [-9.93, 1.561, 13.307], [-3.309, -1.558, 13.289], [-3.335, 3.095, 14.566], [-3.333, -0.013, 14.626], [-9.94, -0.004, 14.597], [-3.258, -3.087, 14.578], [-14.74, -2.298, 16.301], [-17.49, -2.728, 16.358], [-10.283, 1.112, 16.422], [-12.819, 0.66, 16.258], [-15.222, 0.135, 16.292], [-17.997, -0.287, 16.28], [-20.396, -0.831, 16.261], [-13.305, 3.031, 16.256], [-15.76, 2.565, 16.379], [-18.487, 2.133, 16.308], [-14.244, -4.69, 16.286], [-16.337, 4.961, 16.426], [-12.353, -1.718, 16.287], [-13.308, -3.2, 18.095], [-15.833, -3.674, 18.059], [-8.675, 0.171, 18.081], [-11.308, -0.336, 18.086], [-13.833, -0.795, 18.082], [-16.359, -1.278, 18.03], [-18.898, -1.764, 18.08], [-11.798, 2.067, 18.092], [-14.327, 1.6, 18.083], [-16.873, 1.112, 18.037], [-19.397, 0.629, 18.083], [-14.803, 4.008, 18.092], [-17.403, 3.509, 18.066], [-14.832, -2.241, 19.872], [-17.379, -2.721, 19.872], [-10.247, 1.117, 19.872], [-12.794, 0.637, 19.872], [-15.342, 0.158, 19.872], [-17.889, -0.322, 19.872], [-20.436, -0.802, 19.872], [-13.304, 3.036, 19.872], [-15.851, 2.556, 19.872], [-18.398, 2.077, 19.872], [-14.323, -4.64, 19.872], [-16.36, 4.955, 19.872], [-12.285, -1.761, 19.872], [-13.304, -3.201, 21.652], [-15.851, -3.68, 21.652], [-8.719, 0.158, 21.652], [-11.266, -0.322, 21.652], [-13.813, -0.802, 21.652], [-16.36, -1.282, 21.652], [-18.908, -1.761, 21.652], [-11.775, 2.077, 21.652], [-14.323, 1.597, 21.652], [-16.87, 1.117, 21.652], [-19.417, 0.637, 21.652], [-14.832, 3.996, 21.652], [-17.379, 3.516, 21.652]]}, "run_times": ["search of a film's placings with PET-MAD (124 atoms): 83 s on 16 vCPUs (AMD EPYC).", "r²SCAN+rVV10 relaxation of a slab, 5 runs (52 to 124 atoms): 45 to 671 s each on 16 vCPUs (AMD EPYC, Intel Xeon).", "r²SCAN+rVV10 levels of a slab (124 atoms): 103 s on 16 vCPUs (AMD EPYC)."]}